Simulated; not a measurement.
{"formula": "Cs2PbCl4", "space_group": "I4/mmm", "property": "electric field gradients and quadrupole couplings", "method": {"name": "r²SCAN+rVV10", "program": "dft", "known_error": "In our tests on 74 crystals, 83 quadrupole couplings of various elements lay typically 10% from the measured ones, and within 25% four times in five, though small ones can be far off."}, "notes": ["The gradients are for atoms at rest. Vzz is the tensor's principal value of largest size. A coupling is the size of eQVzz/h, for the isotope's tabulated quadrupole moment Q (Stone, IAEA, INDC(NDS)-0833, 2021). A site's number counts its element's sites in the structure's order.", "Spin–orbit coupling is left out, which can move the gradients at and beside Pb. In our tests it moved some heavy elements' by next to nothing, and Bi's in Bi₂Se₃ by over half.", "We haven't compared a gradient at Pb with measurement, so the known error doesn't cover it.", "The remaining notes are on the crystal's structure and ground state.", "Without spin–orbit coupling, the gap in r²SCAN+rVV10 of a halide of Tl or Pb is typically about 10% too narrow.", "With spin–orbit coupling a gap in r²SCAN+rVV10 is usually too narrow, so it needn't be nearer the real one than the gap without."], "values": {"sites": {"Cs": {"Vzz_1e21_V_per_m2": -3.38, "asymmetry": 0.0, "isotope": "133Cs", "quadrupole_coupling_size_MHz": 0.28, "highest_NQR_line_MHz": 0.06}, "Pb": {"Vzz_1e21_V_per_m2": -4.63, "asymmetry": 0.0}, "Cl1": {"Vzz_1e21_V_per_m2": 7.38, "asymmetry": 0.2, "Vzz_axis": "at right angles to c (towards a neighbouring Pb)", "isotope": "35Cl", "quadrupole_coupling_size_MHz": 14.6, "highest_NQR_line_MHz": 7.34}, "Cl2": {"Vzz_1e21_V_per_m2": 3.82, "asymmetry": 0.0, "Vzz_axis": "along c (towards a neighbouring Pb)", "isotope": "35Cl", "quadrupole_coupling_size_MHz": 7.54, "highest_NQR_line_MHz": 3.77}}}, "structure": {"cell": {"a": 5.591, "c": 17.233}, "sites": [["Cs", "4e", 0, 0, 0.3604], ["Pb", "2a", 0, 0, 0], ["Cl", "4c", 0, 0.5, 0], ["Cl", "4e", 0, 0, 0.1656]], "relaxed_in": "r²SCAN+rVV10", "starting_structure": "a calculated one, made by putting other elements into a structure from the Materials Project or the Crystallography Open Database and relaxing it with the learned potential PET-OMat"}, "ground_state": {"method": "r²SCAN+rVV10", "program": "dft", "energy_above_hull_meV_per_atom": 31, "magnetic_order": "none"}, "notes_on_the_results": {"notes": ["By Löwdin's projections, Cl1's p orbital along the axis of Vzz holds 1.70 electrons, and the two across it 1.88 each on average; Cl2's p orbital along the axis of Vzz holds 1.76 electrons, and the two across it 1.88 each on average. These counts move charge from anions to cations, so they compare only between sites with like neighbours, and to about 0.03 electron. In our tests an imbalance of under 0.2 electron followed the gradient poorly."]}, "run_times": {"this_property": ["r²SCAN+rVV10 single point with electric field gradients (7 atoms, 147 k-points): 16 s on 4 vCPUs (Intel Xeon).", "r²SCAN+rVV10 single point (7 atoms, 147 k-points): 16 s on 4 vCPUs (Intel Xeon).", "Together these used 2.1 vCPU-minutes."]}}